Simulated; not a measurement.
{"property": "core-level binding energies and their shifts (XPS)", "surface": "Ir(111), with a quarter layer of O in fcc hollows (2×2)", "species": "SnCl4 (tin tetrachloride), adsorbed whole. Its Sn is bonded to 1 Ir of the surface; 2 of its Cl are each bonded to 1 Ir of the surface.", "structure_from": "r²SCAN+rVV10 in our DFT code relaxed it, after a search with a learned potential. It's the lowest structure found in which the adsorbate stays whole, but the search also met a lower product of a reaction. In that functional it lies at -2.58 eV from the clean slab and the free adsorbate.", "series": ["Core levels after adsorption of the compounds MCl4 on Ir(111), with a quarter layer of O in fcc hollows (2×2), changing the central atom M"], "slab": "The slab was cut from the bulk crystal, with 4 atomic layers. The lowest 2 are held at the bulk's places. Here its cell has 64 Ir, 4 O, Sn and 4 Cl in all, on 1.02 nm², which makes 0.98 of the added species per nm².", "definition": "A binding energy is the energy that takes one electron out of that atom's core shell, with the other electrons relaxed and the nuclei held, as in the main line of an X-ray photoelectron spectrum (XPS). It counts from the Fermi level. For a shift from a gas, the clean face's work function is added. A shift is this line less the other, so that a positive one is a higher binding energy. Its initial-state part is the change in the depth of the shell's Kohn–Sham level without a hole, and its final-state part is the rest, which is negative where the hole is better screened. Satellites, multiplets and vibrations are left out.", "method": "Plane-wave PAW DFT in VASP 6.6.1, in r²SCAN, RPBE and PBEsol, all on that one structure, with a cutoff of 450 eV, real-space projectors, Gaussian smearing of 0.15 eV, a shifted 3×3 mesh, and the Coulomb kernel cut off across the vacuum. The PAW files are Ir, O, Sn_d and Cl_GW. Each energy is the difference of two self-consistent total energies, with and without the hole (ΔSCF). The hole is spherical and has no spin, and the rest of the core is frozen. The runs have no spin. The electron goes to the Fermi level. Our own classical correction, for a charge and its mirror image with the calculated dipole, takes out the repulsion of the hole's periodic images. Charges are Bader's, from critic2, and count the hole's own. They're only a rough guide to a shift, since a hole makes its atom's basin swell, and the border between two atoms of one element moves easily. So a species' gain of Bader electrons overstates what the hole draws from the slab, most of all where its atom is bonded to the surface. A bond here is a distance within about 0.4 Å of the sum of two covalent radii.", "scale": "The calculation gives only differences, so each functional is made to match one measured line of each element, which no shift depends on: Sn 3d5/2 at 484.9 eV from the Fermi level in white tin (as given by the X-Ray Data Booklet); Cl 2p3/2 at 207.39 eV in HCl gas (as given by Beach, 1985); Ir 4f7/2 at 60.8 eV from the Fermi level in iridium (as given by the X-Ray Data Booklet).", "known_errors": "Our lab check was on faces of metals, clean and with atoms or small molecules. r²SCAN missed 19 measured shifts of the substrate's own top atoms by 0.07 eV on average, or 20% of their mean size (RPBE by 0.06 eV and PBEsol by 0.06 eV), and by 0.1 at most, and had the right sign in 15 of the 15 of 0.2 eV or more. It missed 34 binding energies by 0.20 eV on average, or 0.05% (RPBE by 0.26 eV and PBEsol by 0.27 eV), and by 0.7 at most. In a change of those from one species or surface to another it missed by 0.29 eV, or 23% of the changes' mean size. That met our own marks. It had no case like this one, with such a species on this sort of substrate, so these values' errors may be larger. The scale of Sn is set in a metallic crystal, and carries over to other materials less well. On such scales r²SCAN's binding energies of gases were off from measurements by -0.1 to +0.1 eV for Sn, -1.2 to -0.3 eV for Ti, -1.1 to -0.3 eV for Cr, +0.3 to +0.4 eV for Fe and +0.2 to +0.9 eV for Co (at most 0.3%), and no other element was tested. A distance between such a line and another element's has that error too, and shifts between like compounds should be surer. On the molecules by which we chose the PAW files, r²SCAN's shifts differed on average from those of all-electron PySCF, whose whole core relaxes, by 0.03 eV for Sn (1%; 5 molecules; 0.17 eV in the final-state part alone) and 0.09 eV for Cl (3%; 7 molecules; 0.03 eV in the final-state part alone). No all-electron calculation has tested the frozen core of Ir. In tests on Al, Cu or Ru, a line moved by 0.02 eV on average and 0.07 at most with the holes twice as far apart, at the same coverage (6 holes, in PBEsol); by 0.01 eV on average and 0.02 at most with a finer k-mesh (6 holes, in PBEsol); by 0.04 eV on average and 0.14 at most with a cutoff of 600 eV and exact projectors (6 holes, in r²SCAN). At the top of a tall species the holes' distance moved one by 0.11 eV. No thicker slab of a metal was tested. No shift of a surface species from a free molecule was checked against measurements, and such a one also has the error of the face's vacuum level. The lines are for this coverage, and include the field of the species in the other cells. In three PBEsol tests outside metals, a quarter of the coverage moved a line by 0.14 to 0.37 eV, or 14 to 27% of the species' change to the vacuum level. A line also depends on its structure: bonds 0.02 Å shorter moved one molecule's Hf 4f by 0.22 eV.", "substrate": {"about": "Its own lines are of a hole in a supercell of 64 atoms of the bulk crystal, at the slab's calculated lattice. The scales' crystals have lattices of their own, so even a pure metal's line can differ a little from the one that sets its scale.", "binding_energy_eV": {"Ir 4f7/2": {"r²SCAN": 60.81, "RPBE": 60.81, "PBEsol": 60.81}}, "clean_face's_work_function_eV": {"r²SCAN": 5.71, "RPBE": 5.47, "PBEsol": 5.73}, "work_function_with_the_species_in_r²SCAN_eV": 6.32}, "lines": [{"line": "Sn 3d5/2", "atom": "Sn1", "which_is": "Sn in SnCl4, bonded to 4 Cl, and to Ir of the surface", "atoms_like_it_with_itself": 1, "bond_lengths_ang": {"Cl": [2.32, 2.33, 2.71, 2.71], "surface Ir": [2.6]}, "height_over_the_clean_face's_outermost_heavy_atom_ang": 1.4, "binding_energy_eV": {"r²SCAN": 485.84, "RPBE": 485.7, "PBEsol": 485.64}, "shifts": [{"from": "free SnCl4's Sn bonded to 4 Cl", "eV": {"r²SCAN": -3.45, "RPBE": -3.5, "PBEsol": -3.34}, "initial-state_part_in_r²SCAN_eV": -0.71, "final-state_part_in_r²SCAN_eV": -2.74}], "in_r²SCAN": {"bader_charge_without_and_with_the_hole_e": [1.72, 1.73], "species'_gain_of_bader_electrons_with_the_hole": 0.9, "correction_for_the_hole's_images_already_included_eV": -0.01}}, {"line": "Cl 2p3/2", "atom": "Cl2", "which_is": "Cl in SnCl4, bonded to Sn, and to Ir of the surface", "atoms_like_it_with_itself": 2, "bond_lengths_ang": {"Sn": [2.71], "surface Ir": [2.38]}, "height_over_the_clean_face's_outermost_heavy_atom_ang": 1.2, "binding_energy_eV": {"r²SCAN": 197.65, "RPBE": 197.75, "PBEsol": 197.78}, "shifts": [{"from": "free SnCl4's Cl bonded to Sn", "eV": {"r²SCAN": -2.92, "RPBE": -2.95, "PBEsol": -2.75}, "initial-state_part_in_r²SCAN_eV": -0.11, "final-state_part_in_r²SCAN_eV": -2.81}], "in_r²SCAN": {"bader_charge_without_and_with_the_hole_e": [-0.45, 0.03], "species'_gain_of_bader_electrons_with_the_hole": 0.65, "correction_for_the_hole's_images_already_included_eV": -0.02}}, {"line": "Cl 2p3/2", "atom": "Cl3", "which_is": "Cl in SnCl4, bonded to Sn", "atoms_like_it_with_itself": 2, "bond_lengths_ang": {"Sn": [2.32]}, "height_over_the_clean_face's_outermost_heavy_atom_ang": 3.3, "binding_energy_eV": {"r²SCAN": 197.75, "RPBE": 197.81, "PBEsol": 197.79}, "shifts": [{"from": "free SnCl4's Cl bonded to Sn", "eV": {"r²SCAN": -2.82, "RPBE": -2.89, "PBEsol": -2.74}, "initial-state_part_in_r²SCAN_eV": -0.84, "final-state_part_in_r²SCAN_eV": -1.98}], "in_r²SCAN": {"bader_charge_without_and_with_the_hole_e": [-0.51, 0.07], "species'_gain_of_bader_electrons_with_the_hole": 0.72, "range_of_the_like_atoms'_initial-state_shifts_from_this_one_eV": [0.0, 0.15], "correction_for_the_hole's_images_already_included_eV": -0.13}}, {"line": "Ir 4f7/2", "atom": "Ir4", "which_is": "surface Ir bonded to 9 Ir, and to Cl of the species", "atoms_like_it_with_itself": 2, "bond_lengths_ang": {"Ir": "2.71 to 2.76", "species Cl": [2.38]}, "height_over_the_clean_face's_outermost_heavy_atom_ang": -1.2, "binding_energy_eV": {"r²SCAN": 60.48, "RPBE": 60.49, "PBEsol": 60.5}, "shifts": [{"from": "the substrate's own line", "eV": {"r²SCAN": -0.33, "RPBE": -0.32, "PBEsol": -0.31}, "initial-state_part_in_r²SCAN_eV": -0.4, "final-state_part_in_r²SCAN_eV": 0.07}], "in_r²SCAN": {"bader_charge_without_and_with_the_hole_e": [0.1, -0.07], "correction_for_the_hole's_images_already_included_eV": 0.0}}, {"line": "Ir 4f7/2", "atom": "Ir5", "which_is": "surface Ir bonded to O and 9 Ir, and to Sn of the species", "atoms_like_it_with_itself": 1, "bond_lengths_ang": {"O": [2.09], "Ir": "2.61 to 2.93", "species Sn": [2.6]}, "height_over_the_clean_face's_outermost_heavy_atom_ang": -1.1, "binding_energy_eV": {"r²SCAN": 60.82, "RPBE": 60.8, "PBEsol": 60.8}, "shifts": [{"from": "the substrate's own line", "eV": {"r²SCAN": 0.01, "RPBE": -0.01, "PBEsol": -0.01}, "initial-state_part_in_r²SCAN_eV": -0.16, "final-state_part_in_r²SCAN_eV": 0.17}], "in_r²SCAN": {"bader_charge_without_and_with_the_hole_e": [0.03, -0.13], "correction_for_the_hole's_images_already_included_eV": 0.0}}], "agreement_of_the_functionals": {"shifts_whose_sign_they_agree_on": 4, "shifts_whose_sign_they_disagree_on": 0, "other_shifts_within_0.1_eV_of_zero_in_one_or_more": 1, "their_mean_span": "0.11 eV, or 6% of the shifts' mean size"}, "clean_face's_top_atoms'_binding_energies_in_r²SCAN_eV": ["Ir bonded to O and 9 Ir, 1.2 Å deep: 60.71", "Ir bonded to 9 Ir, 1.3 Å deep: 60.08", "Ir bonded to 12 Ir, 3.4 Å deep: 60.88"], "structure": {"about": "In Å, with z along the outward normal. The atoms with lines are numbered, and the rest of the species and the slab's nearest atoms follow.", "cell_ang": [[10.844, 0.0, 0.0], [-5.422, 9.391, 0.0], [0.0, 0.0, 22.0]], "atoms": ["Sn1 0.00 0.00 0.00", "Cl2 1.76 2.05 -0.22", "Cl3 1.22 -0.70 1.84", "Ir4 1.86 2.05 -2.60", "Ir5 0.41 -0.23 -2.56", "Cl -0.89 -2.54 -0.22", "Cl -1.86 1.08 0.90", "O 1.96 -1.13 -1.47", "Ir -0.84 -2.64 -2.60", "Ir -2.20 -0.24 -2.64", "Ir -0.89 2.03 -2.64", "Ir -0.83 0.48 -4.84", "Ir 1.87 0.48 -4.83", "Ir 0.53 2.82 -4.85", "Ir 3.16 4.44 -2.63", "Ir 3.22 2.83 -4.84", "Ir 4.59 1.99 -2.62", "Ir 0.56 4.45 -2.62", "Ir 3.33 -0.26 -2.63", "Ir 0.52 -1.86 -4.83", "Ir 1.89 -2.76 -2.63", "O -3.58 -1.09 -1.40", "O -0.84 3.64 -1.40", "O 4.58 3.62 -1.43"]}, "run_times": ["the ground state of a slab in VASP, in PBEsol and then RPBE and then r²SCAN (73 atoms): 2,850 s on 16 vCPUs (AMD EPYC).", "a core hole of a slab in VASP, in PBEsol and then RPBE and then r²SCAN, 5 runs (73 atoms): 1,865 to 3,598 s each on 16 vCPUs (AMD EPYC)."]}